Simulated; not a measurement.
{"formula": "Bi4Ge3O12", "space_group": "I-43d", "property": "surface energy and band edges", "of": {"face": "(3 1 0)", "terminations": ["BiO (out of BiO3), with 2 O (out of BiO3) at 0.44 Å, O at 0.88 Å, 2 O at 1.09 Å, 2 O (out of 3 O) at 1.38 Å and 2 Ge at 1.52 Å beneath it as cut", "O (out of 3 O), with O at 0.10 Å, BiO (out of BiO3) at 0.84 Å, Ge at 1.11 Å, 2 O (out of BiO3) at 1.28 Å and O at 1.72 Å beneath it as cut"]}, "method": {"name": "r²SCAN on a slab", "program": "dft"}, "notes": ["The cut isn't flat, but goes round some atoms.", "The cut breaks 13.7 Bi–O (2.18 to 2.61 Å) bonds per nm², for the two new faces together.", "The slab's two sides differ, so its energy and stress are their means, and any pair of numbers is in the order of the terminations.", "The slab is bare and stoichiometric. A learned potential (PET-OMat) chose its cut.", "The values leave out spin–orbit coupling.", "The remaining notes are on the crystal's structure and ground state.", "With spin–orbit coupling a gap in r²SCAN is usually too narrow, so it needn't be nearer the real one than the gap without."], "caution": "Some of these results are doubtful; see the notes after them.", "structure": {"cell": {"a": 10.543}, "sites": [["Bi", "16c", 0.0865, 0.0865, 0.0865], ["Ge", "12a", 0.375, 0, 0.25], ["O", "48e", 0.0383, 0.1237, 0.6804]], "relaxed_in": "r²SCAN", "starting_structure": "a measured one from the Crystallography Open Database", "slab": {"atoms": 228, "thickness_A": 20.0, "surface_cell": {"a": 10.54, "b": 17.48, "gamma": 107.5}}}, "values": {"mean_surface_energy_J_per_m2": null, "ionisation_energy_eV": null, "electron_affinity_eV": null}, "ground_state": {"method": "r²SCAN", "program": "dft", "energy_above_hull_meV_per_atom": 0, "magnetic_order": "none"}, "notes_on_the_results": {"notes": ["As cut, the slab has an electric field inside, from a polar cut or from charge that passes between its sides, and it wasn't relaxed. Another termination of this face needn't have one. Such a field tilts a slab's levels, and makes its energy depend on its thickness. So its figures are unreliable, and none is given as a value.", "The remaining notes are on the crystal's structure and ground state.", "The ground state's band edges weren't searched for again with spin–orbit coupling, so its gap with that may be too wide.", "Without spin–orbit coupling, a wide gap in r²SCAN of an oxide of Bi is typically within about 10% of the measured edge of absorption."], "on_the_method": {"known_error": "None applies, since it gives no value."}}, "run_times": {"this_property": ["The learned potential PET-OMat, first guess at the structure, which DFT may not use (38 atoms): 11 s on 4 vCPUs (Intel Xeon).", "The learned potential PET-OMat, screening and relaxations of candidate slabs, 6 runs: from 7 s (at most 128 atoms) to 6.9 min (at most 200 atoms, 5 faces) on 16 vCPUs, summing to 21 min.", "r²SCAN relaxation in a fixed cell, 7 runs (cell with vacuum): from 71 s (76 atoms, 4 k-points, 8 steps) to 3.1 min (152 atoms, 2 k-points, 10 steps) on 16 vCPUs (AMD EPYC), summing to 14 min.", "r²SCAN single point, 16 runs: from 26 s (76 atoms, 4 k-points, cell with vacuum) to 13 min (190 atoms, 24 k-points, cell with vacuum) on 16 vCPUs (AMD EPYC), summing to 43 min.", "r²SCAN single point, 5 runs (38 atoms): from 28 s (20 k-points) to 2.5 min (66 k-points) on 4 vCPUs (AMD EPYC), summing to 5.7 min.", "r²SCAN single point, 2 runs (228 atoms, 24 k-points, cell with vacuum): 25 to 29 min each on 32 vCPUs (Intel Xeon).", "r²SCAN single point with band energies, 3 runs (114 atoms, cell with vacuum): from 2.3 min (4 k-points, bands at 12 k-points) to 3.9 min (9 k-points, bands at 14 k-points) on 16 vCPUs (AMD EPYC), summing to 8.6 min.", "r²SCAN single point with band energies, 2 runs (38 atoms, bands at 1 k-point): 15 s (2×2×2 k-mesh) and 23 s (3×3×3 k-mesh) on 4 vCPUs (AMD EPYC).", "HSE06 single point with band energies (38 atoms, 2×2×2 k-mesh, bands at 2 k-points): 55 s on 16 vCPUs (AMD EPYC).", "HSE06 single point, 3 runs (76 atoms, 4 k-points, cell with vacuum): 21 to 34 min each on 32 vCPUs (AMD EPYC), summing to 82 min.", "Together these used 96 vCPU-hours.", "These runs were for 6 cuts of its faces together."]}}